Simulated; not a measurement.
{"formula": "PdPtBi6", "space_group": "C2/m", "property": "electric field gradients and quadrupole couplings", "method": {"name": "r²SCAN+rVV10", "program": "dft", "known_error": "In our tests on 74 crystals, 83 quadrupole couplings of various elements lay typically 10% from the measured ones, and within 25% four times in five, though small ones can be far off."}, "notes": ["The gradients are for atoms at rest. Vzz is the tensor's principal value of largest size. A coupling is the size of eQVzz/h, for the isotope's tabulated quadrupole moment Q (Stone, IAEA, INDC(NDS)-0833, 2021, and for Bi arXiv:2503.19488). A site's number counts its element's sites in the structure's order. The gradients are calculated with harder PAW data than usual, which can change the gradients at elements other than Bi by about a tenth.", "Spin–orbit coupling is left out, which can move the gradients at and beside Pt and Bi. In our tests it moved some heavy elements' by next to nothing, and Bi's in Bi₂Se₃ by over half."], "caution": "Some of these results are doubtful; see the notes after them.", "values": {"sites": {"Pd": {"Vzz_1e21_V_per_m2": null}, "Pt": {"Vzz_1e21_V_per_m2": null}, "Bi1": {"Vzz_1e21_V_per_m2": -15.8, "asymmetry": 0.78, "Vzz_axis": "along b", "isotope": "209Bi", "quadrupole_coupling_size_MHz": 161, "highest_NQR_line_MHz": 25.5}, "Bi2": {"Vzz_1e21_V_per_m2": -12.0, "asymmetry": 0.94, "Vzz_axis": "along b", "isotope": "209Bi", "quadrupole_coupling_size_MHz": 122, "highest_NQR_line_MHz": 18.8}, "Bi3": {"Vzz_1e21_V_per_m2": -14.1, "asymmetry": 0.78, "Vzz_axis": "at 27° to its shortest bond (to Pd)", "isotope": "209Bi", "quadrupole_coupling_size_MHz": 144, "highest_NQR_line_MHz": 22.8}, "Bi4": {"Vzz_1e21_V_per_m2": -14.1, "asymmetry": 0.78, "Vzz_axis": "at 21° to its shortest bond (to Pd)", "isotope": "209Bi", "quadrupole_coupling_size_MHz": 144, "highest_NQR_line_MHz": 22.7}}}, "structure": {"cell": {"a": 13.892, "b": 9.832, "c": 9.841, "beta": 134.86}, "sites": [["Pd", "4e", 0.25, 0.25, 0], ["Pt", "4f", 0.25, 0.25, 0.5], ["Bi", "4i", 0.1596, 0, 0.8198], ["Bi", "4i", 0.1611, 0, 0.5072], ["Bi", "8j", 0.0002, 0.3428, 0.6608], ["Bi", "8j", 0.1571, 0.1607, 0.1575]], "relaxed_in": "r²SCAN+rVV10", "starting_structure": "a calculated one from the Alexandria database"}, "ground_state": {"method": "r²SCAN+rVV10", "program": "dft", "energy_above_hull_meV_per_atom": 45, "magnetic_order": "none"}, "notes_on_the_results": {"notes": ["In 10²¹ V/m², Vzz comes out as +0.27 (asymmetry 0.50) at Pd and −1.52 (asymmetry 0.90) at Pt. That isn't given as a value, since it changes much with the k-points.", "At Bi1, a coarser mesh of k-points changes the gradient by 8%.", "At Bi2, a coarser mesh of k-points changes the gradient by 11%.", "At Bi3, a coarser mesh of k-points changes the gradient by 5%.", "At Bi4, a coarser mesh of k-points changes the gradient by 6%.", "By Löwdin's projections, Bi1's p orbital along the axis of Vzz holds 1.11 electrons, and the two across it 1.03 each on average; Bi3's p orbital along the axis of Vzz holds 1.10 electrons, and the two across it 1.02 each on average; Bi4's p orbital along the axis of Vzz holds 1.10 electrons, and the two across it 1.02 each on average. These counts move charge from anions to cations, so they compare only between sites with like neighbours, and to about 0.03 electron. In our tests an imbalance of under 0.2 electron followed the gradient poorly.", "Where the asymmetry is near 1, Vzz's sign and axis say little."]}, "run_times": {"this_property": ["r²SCAN+rVV10 single point with electric field gradients, 2 runs (16 atoms, 800 eV cutoff): 41 s (192 k-points) and 4.0 min (448 k-points) on 16 vCPUs.", "r²SCAN+rVV10 single point (16 atoms, 192 k-points): 48 s on 16 vCPUs (Intel Xeon).", "Together these used 88 vCPU-minutes."]}}